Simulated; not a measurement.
{"material": "amorphous SiO₂/largely crystalline HfO₂ with an oxide layer of 75% Zr and 25% Pm", "family": "dipole layers between amorphous silica and largely crystalline hafnia", "design": {"dopant": "Zr", "codopant": "Pm", "share": 25}, "added_cations_1e14_per_cm2": {"Pm": 1.81, "Zr": 5.44}, "method": "Learned potentials made this structure. NEP89 quenched the two films, and PET-MAD relaxed them, and then, with every mass set to 25 u, melted the middle of the stack at 5000 K, held it at 3200 K for 4.5 ps, cooled it to 1400 K in 9 ps and then to 100 K, and relaxed it. r²SCAN in our DFT code at 500 eV (PAW, Γ point, dipole correction) then relaxed it for up to 12 steps, towards 0.12 eV/Å. Atoms tagged 0 stayed where the potentials put them, and those tagged 2 moved as one body. The undoped stacks' and crystalline oxides' values were calculated beforehand in our DFT code, with the same PAW files. A threshold shift is the vacuum step of a blank, which is the same stack with a layer of HfO₂, less this stack's. The learned potential is poor for open 4f shells, so it melted La in place of Pm, and only the DFT relaxation tells the two apart. There Pm is trivalent, with its 4f electrons held in the core, so their levels are left out of the gap.", "check_against_measurements": "This method missed its check: for six elements, differences between mean shifts were 0.32 V off, where 0.25 was allowed and predicting no change gives 0.44. That supports a large change's direction, and not its size. The other quantities are unchecked. No measured shift was compared for Pm. No measured shift was compared for Zr.", "limits": "There is no silicon channel, gate metal or fixed charge, and the layer was put at the interface by hand. The potentials have no explicit long-range electrostatics. PET-MAD's energies favour large dipoles more than r²SCAN's do, so it probably exaggerates differences between layers. The slab's free faces can set its gap. The melt's height is fixed by an assumed volume for each oxide, which the added thickness mostly repeats.", "note": "This is one small glass. Its step scatters from glass to glass by 0.6 to 1.2 V, depending on the layer, so only the mean of many is a prediction. A state's shares are as our DFT code divides it among the atoms, and another division would give other shares.", "caution": "Some of these results are doubtful; see the notes after them.", "zero_of_the_shifts": "The blank only adds HfO₂ to HfO₂, which should shift nothing, yet its vacuum step lies 0.26 ± 0.05 V from that of the stack with no layer, for an unknown cause. So the zero of these shifts is unsure by about that much, and those from the blank were mostly more negative than the measured ones. This layer's mean shift is negative from the blank and positive from the stack with no layer, so the calculation doesn't show which way it moves a threshold.", "threshold_shift_of_all_cells_V": {"mean": -0.224, "standard_error": 0.069, "cells": 126, "mean_from_the_stack_with_no_layer": 0.037}, "r2SCAN": {"vacuum_step_hafnia_less_silica_eV": -1.754, "slab_gap_eV": 4.024, "highest_filled_state_shares": {"Si": 0.0, "O": 0.95, "Hf": 0.02, "Pm": 0.01, "Zr": 0.02}, "lowest_empty_state_shares": {"Si": 0.0, "O": 0.4, "Hf": 0.6, "Pm": 0.0, "Zr": 0.0}, "threshold_shift_V": -0.221, "largest_force_left_eV_per_angstrom": 0.104, "dopants": {"Pm": {"effective_coordination_number": 6.18, "oxygen_bond_angstrom": 2.43, "share_of_its_oxygens_on_Si": 0.23, "share_of_its_oxygens_on_Hf": 0.85}, "Zr": {"effective_coordination_number": 5.32, "oxygen_bond_angstrom": 2.089, "share_of_its_oxygens_on_Si": 0.39, "share_of_its_oxygens_on_Hf": 0.57}}, "Si_O_Si_bridges": 40, "oxygens_on_one_Si": 16, "O_O_bonds": 0}, "structure_from_the_learned_potentials": {"cell_angstrom": [10.5, 10.5, 29.0], "elements": "Si Si O O O Si O Si Si O O Si O O Si O O O O O O Si O O Si Si Si Si O O O Si O O O O Si O Si O O O O O Si O O O Si O O Si O Si O O Si O O O Si O Si O O O O O Si O Si O O O O Hf O Hf O Hf O O Hf O Hf Hf O O Hf O O O Hf O Hf O Hf O O O Hf O Hf O Hf Hf O Hf O O O O O O O O O O O O Hf O O O O Hf Hf O O Hf O O O Hf Hf Hf O Hf O O Hf O O O O O O Pm O Zr Zr O O Pm O O O O Zr O Zr O O O O Zr Zr", "tags": "01101100010001111011011010111101100111011111110010010011101000001100010021211111222212222112121221111122111221211121212122121212122221222111221111111111111111111111111", "positions_angstrom": [[5.265, 9.789, 6.2], [7.553, 5.844, 9.293], [3.757, 3.689, 13.232], [4.364, 3.748, 6.605], [8.716, 5.456, 10.37], [0.254, 2.861, 12.395], [2.082, 4.79, 7.256], [4.171, 7.804, 8.214], [0.012, 1.104, 6.927], [4.719, 9.613, 13.982], [4.382, 6.175, 7.933], [0.307, 8.926, 5.936], [2.952, 1.602, 7.41], [8.92, 1.306, 15.113], [9.916, 8.554, 11.264], [7.438, 0.556, 12.93], [9.509, 4.418, 16.782], [5.263, 8.869, 7.578], [0.098, 4.062, 11.383], [9.418, 1.972, 12.504], [6.665, 4.502, 8.726], [1.664, 0.335, 11.339], [1.812, 2.934, 9.137], [0.81, 10.486, 6.039], [8.944, 0.853, 13.552], [8.231, 9.89, 6.173], [4.628, 8.006, 13.54], [6.871, 8.262, 11.248], [1.388, 1.814, 11.924], [2.564, 0.502, 9.984], [0.596, 0.721, 8.425], [6.568, 0.752, 11.508], [0.884, 8.104, 18.264], [3.448, 6.298, 5.564], [4.139, 8.991, 5.274], [8.378, 8.404, 11.983], [4.008, 0.324, 13.111], [6.976, 1.993, 10.512], [2.056, 1.378, 8.743], [0.325, 9.942, 11.115], [9.464, 8.254, 9.732], [3.137, 7.696, 13.04], [6.769, 7.096, 10.089], [3.596, 5.57, 11.474], [10.312, 5.115, 10.204], [5.902, 5.161, 12.986], [1.498, 8.148, 5.145], [10.365, 4.466, 8.732], [2.055, 8.625, 19.252], [6.758, 9.815, 5.514], [2.825, 8.132, 7.355], [6.104, 3.192, 9.695], [8.307, 6.558, 8.025], [2.994, 7.885, 5.748], [3.725, 7.954, 9.774], [2.725, 10.179, 12.36], [4.632, 4.541, 12.186], [8.932, 0.849, 6.564], [0.233, 7.659, 12.32], [9.318, 9.075, 5.246], [3.603, 5.219, 6.825], [0.397, 2.699, 6.817], [4.455, 2.186, 7.212], [5.073, 0.924, 6.375], [5.212, 3.764, 10.884], [0.966, 6.238, 10.25], [5.297, 2.321, 8.611], [10.45, 8.149, 7.354], [1.056, 3.74, 7.925], [6.633, 9.804, 10.734], [9.045, 8.014, 8.184], [8.076, 9.159, 7.606], [2.1, 5.714, 23.796], [3.48, 9.25, 18.775], [9.095, 5.714, 23.792], [10.286, 5.003, 15.121], [0.165, 6.977, 15.344], [5.521, 8.43, 18.468], [9.385, 7.184, 19.573], [7.263, 0.815, 19.622], [9.088, 2.905, 23.852], [2.094, 0.464, 23.802], [0.346, 1.756, 23.43], [0.35, 0.502, 21.846], [8.878, 3.44, 18.414], [9.102, 9.593, 22.332], [9.1, 0.465, 23.803], [0.346, 3.228, 22.043], [3.847, 7.004, 23.428], [7.084, 4.533, 18.686], [7.354, 7.508, 18.164], [5.597, 8.154, 23.855], [7.564, 6.153, 19.674], [5.593, 0.464, 23.788], [9.178, 8.834, 18.339], [7.355, 0.497, 21.846], [2.098, 4.342, 22.324], [5.472, 1.761, 19.51], [2.091, 4.6, 20.261], [7.468, 2.124, 17.843], [5.645, 3.264, 17.394], [5.618, 9.746, 20.138], [9.093, 4.339, 22.326], [7.333, 5.75, 21.846], [0.58, 6.001, 19.648], [3.827, 0.655, 19.739], [5.414, 1.533, 16.275], [5.59, 4.344, 22.328], [2.1, 2.906, 23.852], [0.373, 2.787, 18.529], [2.097, 8.156, 23.854], [2.239, 7.264, 20.156], [4.995, 9.425, 16.756], [8.927, 1.977, 19.984], [7.352, 8.474, 22.043], [9.114, 9.894, 20.127], [5.592, 5.712, 23.806], [9.305, 4.74, 20.041], [3.835, 0.495, 21.84], [10.426, 0.149, 17.987], [5.598, 9.585, 22.325], [5.59, 2.904, 23.852], [1.703, 9.887, 20.209], [3.848, 8.47, 22.035], [1.981, 9.567, 15.896], [3.842, 1.755, 23.422], [3.811, 5.894, 19.603], [3.844, 3.218, 22.027], [5.615, 6.777, 20.0], [7.346, 7.003, 23.43], [0.35, 8.474, 22.033], [0.352, 5.751, 21.841], [7.34, 3.224, 22.033], [0.271, 1.088, 19.782], [0.35, 7.008, 23.424], [2.099, 9.592, 22.326], [3.852, 5.747, 21.844], [6.63, 5.918, 14.647], [6.255, 4.574, 16.029], [4.865, 7.049, 14.823], [7.343, 1.758, 23.424], [9.102, 8.154, 23.855], [4.133, 6.95, 17.927], [8.679, 5.768, 14.144], [3.532, 1.282, 14.305], [5.05, 0.966, 12.064], [7.353, 9.954, 18.14], [2.501, 7.075, 16.153], [9.856, 9.998, 13.768], [3.597, 0.396, 16.232], [2.344, 3.331, 18.409], [1.854, 5.068, 15.261], [1.529, 1.738, 15.844], [6.988, 10.368, 15.843], [1.687, 5.41, 18.051], [4.325, 4.11, 18.913], [0.58, 3.453, 13.865], [9.287, 9.118, 16.247], [9.302, 7.948, 14.246], [3.187, 1.315, 17.935], [0.264, 0.179, 15.963], [2.212, 1.919, 20.07], [7.395, 7.926, 14.77], [5.77, 7.894, 12.372], [3.577, 3.476, 16.59], [2.526, 7.108, 11.179], [2.628, 3.258, 14.814]]}, "structure_after_r2SCAN": {"cell_angstrom": [10.5, 10.5, 29.0], "elements": "Si Si O O O Si O Si Si O O Si O O Si O O O O O O Si O O Si Si Si Si O O O Si O O O O Si O Si O O O O O Si O O O Si O O Si O Si O O Si O O O Si O Si O O O O O Si O Si O O O O Hf O Hf O Hf O O Hf O Hf Hf O O Hf O O O Hf O Hf O Hf O O O Hf O Hf O Hf Hf O Hf O O O O O O O O O O O O Hf O O O O Hf Hf O O Hf O O O Hf Hf Hf O Hf O O Hf O O O O O O Pm O Zr Zr O O Pm O O O O Zr O Zr O O O O Zr Zr", "tags": "01101100010001111011011010111101100111011111110010010011101000001100010021211111222212222112121221111122111221211121212122121212122221222111221111111111111111111111111", "positions_angstrom": [[5.265, 9.789, 6.2], [7.56, 5.833, 9.284], [3.775, 3.739, 13.094], [4.364, 3.748, 6.605], [8.726, 5.452, 10.366], [0.253, 2.862, 12.315], [2.082, 4.79, 7.256], [4.171, 7.804, 8.214], [0.012, 1.104, 6.927], [4.733, 9.65, 13.891], [4.382, 6.175, 7.933], [0.307, 8.926, 5.936], [2.952, 1.602, 7.41], [8.93, 1.314, 14.966], [9.929, 8.565, 11.227], [7.444, 0.546, 12.815], [9.613, 4.551, 16.683], [5.263, 8.869, 7.578], [0.179, 4.097, 11.342], [9.394, 2.007, 12.35], [6.665, 4.502, 8.726], [1.672, 0.319, 11.287], [1.808, 2.931, 9.137], [0.81, 10.486, 6.039], [8.95, 0.881, 13.408], [8.231, 9.89, 6.173], [4.65, 8.031, 13.482], [6.895, 8.268, 11.187], [1.39, 1.786, 11.904], [2.598, 0.504, 9.958], [0.596, 0.721, 8.425], [6.602, 0.732, 11.382], [1.004, 8.095, 17.94], [3.448, 6.298, 5.564], [4.139, 8.991, 5.274], [8.392, 8.399, 11.945], [4.032, 0.321, 12.957], [7.036, 1.993, 10.432], [2.056, 1.378, 8.743], [0.349, 9.929, 11.019], [9.45, 8.245, 9.721], [3.146, 7.686, 13.034], [6.771, 7.077, 10.069], [3.65, 5.636, 11.358], [10.325, 5.148, 10.182], [5.927, 5.237, 12.887], [1.498, 8.148, 5.145], [10.365, 4.466, 8.732], [2.134, 8.605, 18.978], [6.758, 9.815, 5.514], [2.825, 8.132, 7.355], [6.136, 3.188, 9.662], [8.307, 6.558, 8.025], [2.994, 7.885, 5.748], [3.737, 8.001, 9.766], [2.736, 10.125, 12.276], [4.667, 4.602, 12.088], [8.932, 0.849, 6.564], [0.26, 7.682, 12.279], [9.318, 9.075, 5.246], [3.603, 5.219, 6.825], [0.397, 2.699, 6.817], [4.455, 2.186, 7.212], [5.073, 0.924, 6.375], [5.253, 3.75, 10.852], [0.96, 6.288, 10.209], [5.297, 2.321, 8.611], [10.45, 8.149, 7.354], [1.056, 3.74, 7.925], [6.702, 9.79, 10.612], [9.045, 8.014, 8.184], [8.076, 9.159, 7.606], [2.175, 5.71, 23.512], [3.571, 9.231, 18.545], [9.17, 5.71, 23.508], [10.339, 5.065, 14.981], [0.232, 7.02, 15.215], [5.603, 8.387, 18.205], [9.479, 7.164, 19.287], [7.357, 0.794, 19.354], [9.164, 2.9, 23.568], [2.169, 0.459, 23.518], [0.422, 1.751, 23.146], [0.425, 0.498, 21.562], [8.949, 3.407, 18.193], [9.177, 9.589, 22.048], [9.175, 0.461, 23.52], [0.421, 3.224, 21.76], [3.922, 6.999, 23.144], [7.147, 4.476, 18.488], [7.439, 7.473, 17.886], [5.672, 8.149, 23.571], [7.636, 6.127, 19.397], [5.668, 0.459, 23.504], [9.265, 8.818, 18.084], [7.43, 0.492, 21.562], [2.173, 4.337, 22.04], [5.568, 1.754, 19.244], [2.151, 4.576, 19.985], [7.561, 2.089, 17.59], [5.718, 3.222, 17.179], [5.712, 9.738, 19.859], [9.168, 4.335, 22.042], [7.408, 5.746, 21.562], [0.645, 5.962, 19.362], [3.932, 0.635, 19.467], [5.522, 1.525, 16.001], [5.665, 4.339, 22.044], [2.175, 2.902, 23.569], [0.452, 2.782, 18.281], [2.172, 8.152, 23.57], [2.283, 7.25, 19.895], [5.12, 9.446, 16.55], [9.014, 1.959, 19.743], [7.427, 8.47, 21.759], [9.183, 9.872, 19.864], [5.668, 5.707, 23.522], [9.375, 4.724, 19.796], [3.91, 0.49, 21.557], [10.517, 0.128, 17.744], [5.673, 9.581, 22.041], [5.665, 2.9, 23.569], [1.753, 9.863, 19.925], [3.924, 8.466, 21.751], [2.088, 9.567, 15.657], [3.917, 1.75, 23.138], [3.848, 5.879, 19.304], [3.92, 3.214, 21.743], [5.682, 6.747, 19.701], [7.422, 6.999, 23.146], [0.425, 8.47, 21.749], [0.427, 5.747, 21.557], [7.415, 3.22, 21.749], [0.366, 1.082, 19.521], [0.425, 7.003, 23.14], [2.174, 9.588, 22.042], [3.927, 5.743, 21.56], [6.673, 5.975, 14.544], [6.341, 4.583, 15.873], [4.896, 7.08, 14.761], [7.418, 1.753, 23.14], [9.178, 8.149, 23.572], [4.174, 6.963, 17.649], [8.709, 5.846, 14.04], [3.556, 1.324, 14.103], [5.063, 0.914, 11.881], [7.462, 9.925, 17.881], [2.528, 7.087, 15.946], [9.907, 10.053, 13.578], [3.741, 0.378, 15.983], [2.429, 3.295, 18.152], [1.9, 5.11, 15.041], [1.577, 1.754, 15.69], [7.097, 10.366, 15.679], [1.86, 5.424, 17.803], [4.399, 4.089, 18.675], [0.542, 3.434, 13.795], [9.35, 9.14, 16.01], [9.329, 7.981, 14.151], [3.322, 1.308, 17.679], [0.377, 0.178, 15.735], [2.306, 1.896, 19.798], [7.404, 8.009, 14.663], [5.768, 7.945, 12.298], [3.651, 3.46, 16.358], [2.522, 7.151, 11.151], [2.639, 3.281, 14.638]]}, "notes_on_the_results": {"known_limit": "Where our DFT code holds a lanthanide's 4f shell in the core, it uses pslibrary's PAW files with an added f projector. That projector was set by agreement with VASP, so a repeat in VASP isn't wholly independent. "}, "run_times": ["melt and quench of 2 cells with the learned potential PET-MAD, 64 runs (167 atoms): 2,367 to 5,759 s each on 4 vCPUs (AMD EPYC, Intel Xeon).", "r²SCAN relaxation in our DFT code, 127 runs (167 atoms): 127 to 958 s each on 16 vCPUs (AMD EPYC, Intel Xeon).", "HSE06 single point in our DFT code, 4 runs (167 atoms): 510 to 1,216 s each on 16 vCPUs (AMD EPYC, Intel Xeon)."]}